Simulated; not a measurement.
{"subject": "A step of wet etching: the Si–N bond of Si(OH)F₂–NHSiH₃, attacked in water by H₂F₃⁻, with 3 further water molecules", "context": "The cluster is a free molecule that stands for one site of silicon nitride, with no lattice to hold it. The etchant is met in concentrated HF. Clusters and etchants are crossed systematically, so this needn't be a workable etch, and one step's rate isn't a film's etch rate.", "cluster_smiles": "O[Si:1](F)(F)[NH:2][SiH3]", "etchant_smiles": "[F-:3].F.F", "numbered_atoms": "1 is the centre, 2 leaves it, and 3 or an atom like it attacks. Protons on N, O, S and halogens are free to move, so the names are of the starting forms.", "total_charge": -1, "method": {"search": "A learned potential (OrbMol-v2), with a correction for the solvent that we fitted to DFT, searched at random for the complexes, intermediates and saddles, with protons passing directly or by way of the other molecules. It kept only paths on which the named etchant breaks the named bond, though a water may bind the centre too, and which leave the cluster's other bonds whole. So an attack by another of the molecules, on another bond or on a capping group may be faster. Most of that search ran on a quicker network that we taught to copy the potential, which then refined the lowest. All structures are closed shells, so no path by way of radicals, or of the solid's own electrons and holes, was searched.", "structures_and_vibrations": "B3LYP-D4 in PySCF, in a C-PCM continuum of water with SMD's radii (but at least 2 Å for metals), then converged the lowest candidates, followed each saddle downhill to both its ends by relaxations in short steps, and gave the vibrations, by differences of its forces. Its basis is def2-SVP on H to F, and def2-TZVP on heavier atoms without the main groups' f functions, with diffuse functions on N, chalcogens and halogens. Every structure, vibration and energy here is from DFT or beyond. ", "energies": "Final energies are single points by PySCF, in the def2-TZVPD basis with density fitting, in SMD's continuum of water at 25 °C, with SMD18's radii for Br and I and at least 2 Å for each metal. Elements past Kr have def2's scalar-relativistic core potentials, and there is no other relativity, no spin–orbit coupling and no counterpoise correction. The second continuum is C-PCM, with 1.2 times the van der Waals radii (1.32 Å for H, and at least 2.4 Å for metals) and no surface tensions. The values in a vacuum are on the same structures. There most ions with two or more negative charges don't bind their last electrons, which only the basis holds in. CCSD(T) is a composite estimate of its basis limit in a vacuum, with ωB97M-V's solvation energy added: Hartree–Fock in quadruple zeta, MP2's correlation extrapolated from triple and quadruple zeta (both by PySCF), and Psi4's DLPNO-CCSD(T) less its local MP2 in triple zeta, with its normal cut-offs, but for a tight one on pairs and looser ones on triples. The bases are jun-cc-pV(n+d)Z for H, B to F and Al to Cl, cc-pwCVnZ for the d block, and aug-cc-pwCVnZ less its highest diffuse shell for the heavier p block, with core potentials from Cu on. The d block's outer cores and the heavier p block's d shells are correlated, and other cores are frozen. On 14 small reactions of ours, the local approximation was 0.014 eV (0.6% of their mean size) from canonical CCSD(T) on average, and at most 0.04 eV (3%), and bound every complex a little too weakly.", "charges_and_bond_orders": "Charges, Wiberg's bond orders (both in intrinsic atomic orbitals) and frontier levels are ωB97M-V's in SMD. Atoms are numbered by their lines in that point's own structure, and angles are in degrees.", "free_energies": "A free energy adds to each method's energy the zero-point and thermal terms of a rigid rotor and harmonic oscillator, with Grimme's free-rotor entropy for soft modes, at 1 mol/L. Each state is the lowest arrangement that was found for it, with no symmetry number or entropy of conformers, so values are for one bond. Changes of conformer and of hydrogen bonds, the moves of protons away from an intermediate's centre or within the reactants' and products' complexes, and a metal's uptake of water are all taken to be fast.", "barriers_and_rates": "The barrier is the largest rise in free energy along the path, from the separate reactants, their complex, or any intermediate that is reached before that rise's top. B3LYP-D4, with estimated thermal terms, judges which minima off the path are so reached. But where such a minimum seemed deep enough to raise the barrier, and its way in lay within about 30 kJ/mol of that top, ωB97M-V at 25 °C settles it for all methods. Every method's barrier is along the path that is lowest by ωB97M-V, which needn't be its own lowest. Rates are Eyring's, with no tunnelling or recrossing. The continuum is that of pure water at 25 °C at every temperature, which is a rough stand-in for a hot or concentrated bath, and its own entropy is counted in the energy. Bringing molecules together costs a gas's entropy here, so a barrier from the separate reactants probably grows too fast with temperature, by roughly 15 kJ/mol in 100 K, and these rates give no reliable activation energy."}, "known_errors": "These calculations missed their check against measurements, in every method. On 31 measured rates of molecules in water, ωB97M-V's barriers are 13 kJ/mol (17%) off on average, which is over a hundredfold in rate. It orders 49 of 53 clearly different pairs of molecules' rates rightly, but its differences are about as far off as the measured ones are large. Against 19 etch rates of Si, Ge and their compounds, each taken as one site's barrier, it's 27 kJ/mol (30%) off, and orders only 16 of 21 clear pairs rightly, so it doesn't predict selectivities. Its 22 activation energies are 30 kJ/mol (51%) too low on average. No molecule tested an oxidation, fluoride's attack on Si, or any bond of Si or Ge but Si–O, and nothing tested HfO₂, ZrO₂, a low-k film or any III–V compound but AlN. For Si–N bonds, ωB97M-V's barriers are 38 kJ/mol (40%) too low on average against six etch rates of silicon nitride, and they wrongly make it faster than silica in dilute HF. In our own tests, three new searches in place of the one, with an earlier and less thorough way of following them up, moved 102 barriers by 4 kJ/mol (6%) on average, 13 of them by over 10, and by at most 26. Converging and vibrating the structures again in a triple-zeta basis on every atom moved 21 smaller cases' barriers by 1.2 kJ/mol (1.4%) on average, and by at most 4. The forces leave out the grid's response. Adding it, on a finer grid, moved 34 structures' free energies by 0.3 kJ/mol on average (0.4% of a typical barrier), and by at most 3.", "separate_reactants": {"about": "The zero of every level is the cluster alone at 1 mol/L, and the etchant together with its waters at 1 mol/L, each in the continuum.", "cluster": {"centre": "Si2", "centre's_charge": 2.03, "centre's_neighbours": [{"atoms": "Si2–N5", "group": "NH(Si), which leaves", "length_ang": 1.676, "bond_order": 0.83, "charge": -1.22, "hydrogen_bonds_accepted": 0}, {"atoms": "Si2–O1", "group": "OH", "length_ang": 1.615, "bond_order": 0.79, "charge": -0.91, "hydrogen_bonds_accepted": 0, "angle_from_the_leaving_atom": 109}, {"atoms": "Si2–F3", "group": "F", "length_ang": 1.608, "bond_order": 0.63, "charge": -0.58, "hydrogen_bonds_accepted": 0, "angle_from_the_leaving_atom": 114}, {"atoms": "Si2–F4", "group": "F", "length_ang": 1.605, "bond_order": 0.64, "charge": -0.58, "hydrogen_bonds_accepted": 0, "angle_from_the_leaving_atom": 110}], "highest_filled_eV": -10.361, "lowest_empty_eV": 0.695, "imaginary_modes_counted_as_real_per_cm": ["20i"]}, "etchant_with_its_waters": {"molecules": "HF₂⁻ + HF + 3 H₂O", "highest_filled_eV": -11.493}}, "mechanism": "associative: the centre takes a new group, and the bond breaks afterwards", "lowest_path_found": [{"point": "the reactants' complex", "molecules": "Si₂H₅NOF₂ + HF₂⁻ + HF + 3 H₂O", "free_energy_at_25_C_kJ_per_mol": {"ωB97M-V": 15.3, "PBE0-D3(BJ)": 10.8, "r²SCAN-D4": 3.7, "LC-ωPBE-D3(BJ)": 19.2, "ωB97M-V in C-PCM": 18.4}, "energy_without_thermal_terms_by_ωB97M-V_kJ_per_mol": -48.1, "centre": "Si2", "centre's_charge": 2.0, "centre's_neighbours": [{"atoms": "Si2–N5", "group": "NH(Si), which leaves", "length_ang": 1.677, "bond_order": 0.84, "charge": -1.23, "hydrogen_bonds_accepted": 0}, {"atoms": "Si2–O1", "group": "OH", "length_ang": 1.609, "bond_order": 0.81, "charge": -0.92, "hydrogen_bonds_accepted": 1, "angle_from_the_leaving_atom": 115}, {"atoms": "Si2–F3", "group": "F", "length_ang": 1.61, "bond_order": 0.62, "charge": -0.59, "hydrogen_bonds_accepted": 0, "angle_from_the_leaving_atom": 113}, {"atoms": "Si2–F4", "group": "F", "length_ang": 1.61, "bond_order": 0.62, "charge": -0.58, "hydrogen_bonds_accepted": 0, "angle_from_the_leaving_atom": 110}]}, {"point": "saddle 1", "what": "Between the two ends of its descents, Si2–F9 forms.", "unstable_mode_per_cm": "166i", "that_mode_mostly_changes": ["Si2–F9"], "free_energy_at_25_C_kJ_per_mol": {"ωB97M-V": 23.9, "PBE0-D3(BJ)": 31.5, "r²SCAN-D4": 17.7, "LC-ωPBE-D3(BJ)": 34.6, "ωB97M-V in C-PCM": 30.2}, "energy_without_thermal_terms_by_ωB97M-V_kJ_per_mol": -47.3, "centre": "Si2", "centre's_charge": 1.96, "centre's_neighbours": [{"atoms": "Si2–N5", "group": "NH(Si), which leaves", "length_ang": 1.695, "bond_order": 0.81, "charge": -1.2, "hydrogen_bonds_accepted": 0}, {"atoms": "Si2–O1", "group": "OH", "length_ang": 1.627, "bond_order": 0.77, "charge": -0.91, "hydrogen_bonds_accepted": 1, "angle_from_the_leaving_atom": 122}, {"atoms": "Si2–F3", "group": "F", "length_ang": 1.643, "bond_order": 0.56, "charge": -0.61, "hydrogen_bonds_accepted": 0, "angle_from_the_leaving_atom": 98}, {"atoms": "Si2–F4", "group": "F", "length_ang": 1.614, "bond_order": 0.62, "charge": -0.58, "hydrogen_bonds_accepted": 0, "angle_from_the_leaving_atom": 118}, {"atoms": "Si2–F9", "group": "F", "length_ang": 2.299, "bond_order": 0.18, "charge": -0.6, "hydrogen_bonds_accepted": 2, "angle_from_the_leaving_atom": 80}]}, {"point": "intermediate 1", "what": "an adduct", "molecules": "Si₂H₅NOF₃⁻ + HF₂⁻ + H₃O⁺ + 2 H₂O", "free_energy_at_25_C_kJ_per_mol": {"ωB97M-V": 0.4, "PBE0-D3(BJ)": 2.8, "r²SCAN-D4": -9.9, "LC-ωPBE-D3(BJ)": 4.7, "ωB97M-V in C-PCM": 12.6}, "energy_without_thermal_terms_by_ωB97M-V_kJ_per_mol": -75.0, "centre": "Si2", "centre's_charge": 1.96, "centre's_neighbours": [{"atoms": "Si2–N5", "group": "NH(Si), which leaves", "length_ang": 1.719, "bond_order": 0.77, "charge": -1.2, "hydrogen_bonds_accepted": 0}, {"atoms": "Si2–O1", "group": "OH", "length_ang": 1.696, "bond_order": 0.65, "charge": -0.86, "hydrogen_bonds_accepted": 1, "angle_from_the_leaving_atom": 123}, {"atoms": "Si2–F3", "group": "F", "length_ang": 1.644, "bond_order": 0.59, "charge": -0.6, "hydrogen_bonds_accepted": 0, "angle_from_the_leaving_atom": 121}, {"atoms": "Si2–F4", "group": "F", "length_ang": 1.724, "bond_order": 0.47, "charge": -0.63, "hydrogen_bonds_accepted": 1, "angle_from_the_leaving_atom": 92}, {"atoms": "Si2–F9", "group": "F", "length_ang": 1.719, "bond_order": 0.48, "charge": -0.64, "hydrogen_bonds_accepted": 0, "angle_from_the_leaving_atom": 91}]}, {"point": "saddle 2", "what": "Between the two ends of its descents, H14 moves from O11 to N5 and H19 moves from F9 to F8.", "unstable_mode_per_cm": "947i", "that_mode_mostly_changes": ["N5–H14", "O11–H14"], "free_energy_at_25_C_kJ_per_mol": {"ωB97M-V": 10.5, "PBE0-D3(BJ)": 8.7, "r²SCAN-D4": -3.3, "LC-ωPBE-D3(BJ)": 11.4, "ωB97M-V in C-PCM": 16.9}, "energy_without_thermal_terms_by_ωB97M-V_kJ_per_mol": -58.7, "centre": "Si2", "centre's_charge": 1.97, "centre's_neighbours": [{"atoms": "Si2–N5", "group": "NH(Si), which leaves", "length_ang": 1.802, "bond_order": 0.61, "charge": -1.08, "hydrogen_bonds_accepted": 1}, {"atoms": "Si2–O1", "group": "OH", "length_ang": 1.657, "bond_order": 0.73, "charge": -0.9, "hydrogen_bonds_accepted": 1, "angle_from_the_leaving_atom": 121}, {"atoms": "Si2–F3", "group": "F", "length_ang": 1.702, "bond_order": 0.51, "charge": -0.65, "hydrogen_bonds_accepted": 0, "angle_from_the_leaving_atom": 90}, {"atoms": "Si2–F4", "group": "F", "length_ang": 1.64, "bond_order": 0.6, "charge": -0.6, "hydrogen_bonds_accepted": 0, "angle_from_the_leaving_atom": 119}, {"atoms": "Si2–F7", "group": "F", "length_ang": 1.707, "bond_order": 0.48, "charge": -0.64, "hydrogen_bonds_accepted": 0, "angle_from_the_leaving_atom": 88}], "other_changing_bonds": [{"atoms": "N5–H14", "length_ang": 1.321, "bond_order": 0.4}, {"atoms": "F8–H19", "length_ang": 1.194, "bond_order": 0.36}, {"atoms": "F9–H19", "length_ang": 1.095, "bond_order": 0.45}, {"atoms": "O11–H14", "length_ang": 1.204, "bond_order": 0.43}]}, {"point": "intermediate 2", "what": "an adduct", "molecules": "Si₂H₆NOF₃ + HF₂⁻ + 3 H₂O", "free_energy_at_25_C_kJ_per_mol": {"ωB97M-V": -20.3, "PBE0-D3(BJ)": -12.6, "r²SCAN-D4": -24.5, "LC-ωPBE-D3(BJ)": -12.5, "ωB97M-V in C-PCM": -11.5}, "energy_without_thermal_terms_by_ωB97M-V_kJ_per_mol": -98.2, "centre": "Si2", "centre's_charge": 2.0, "centre's_neighbours": [{"atoms": "Si2–N5", "group": "NH₂(Si), which leaves", "length_ang": 1.967, "bond_order": 0.44, "charge": -0.95, "hydrogen_bonds_accepted": 0}, {"atoms": "Si2–O1", "group": "OH", "length_ang": 1.63, "bond_order": 0.79, "charge": -0.94, "hydrogen_bonds_accepted": 0, "angle_from_the_leaving_atom": 94}, {"atoms": "Si2–F3", "group": "F", "length_ang": 1.638, "bond_order": 0.58, "charge": -0.6, "hydrogen_bonds_accepted": 0, "angle_from_the_leaving_atom": 86}, {"atoms": "Si2–F4", "group": "F", "length_ang": 1.674, "bond_order": 0.55, "charge": -0.64, "hydrogen_bonds_accepted": 0, "angle_from_the_leaving_atom": 173}, {"atoms": "Si2–F7", "group": "F", "length_ang": 1.642, "bond_order": 0.57, "charge": -0.6, "hydrogen_bonds_accepted": 0, "angle_from_the_leaving_atom": 86}]}, {"point": "held point 1", "what": "No lower saddle was found for this part, in which Si2–N5 breaks. In its place this is the structure relaxed with Si2–N5 held apart, from which DFT falls to the bonded side when it's let go.", "force_left_on_that_bond_eV_per_ang": 0.09, "free_energy_at_25_C_kJ_per_mol": {"ωB97M-V": -6.5, "PBE0-D3(BJ)": -0.9, "r²SCAN-D4": -15.0, "LC-ωPBE-D3(BJ)": 4.6, "ωB97M-V in C-PCM": -3.7}, "energy_without_thermal_terms_by_ωB97M-V_kJ_per_mol": -64.0, "centre": "Si2", "centre's_charge": 2.11, "centre's_neighbours": [{"atoms": "Si2–N5", "group": "NH₂(Si), which leaves", "length_ang": 3.417, "bond_order": 0, "charge": -1.04, "hydrogen_bonds_accepted": 0}, {"atoms": "Si2–O1", "group": "OH", "length_ang": 1.576, "bond_order": 0.89, "charge": -0.96, "hydrogen_bonds_accepted": 0, "angle_from_the_leaving_atom": 78}, {"atoms": "Si2–F3", "group": "F", "length_ang": 1.592, "bond_order": 0.65, "charge": -0.57, "hydrogen_bonds_accepted": 0, "angle_from_the_leaving_atom": 71}, {"atoms": "Si2–F4", "group": "F", "length_ang": 1.598, "bond_order": 0.64, "charge": -0.58, "hydrogen_bonds_accepted": 0, "angle_from_the_leaving_atom": 172}, {"atoms": "Si2–F7", "group": "F", "length_ang": 1.592, "bond_order": 0.64, "charge": -0.57, "hydrogen_bonds_accepted": 0, "angle_from_the_leaving_atom": 72}], "other_imaginary_modes_counted_as_real_per_cm": ["15i"]}, {"point": "the products' complex", "molecules": "SiHOF₄⁻ + SiH₆N⁺ + F⁻ + 3 H₂O", "free_energy_at_25_C_kJ_per_mol": {"ωB97M-V": -57.0, "PBE0-D3(BJ)": -45.0, "r²SCAN-D4": -61.6, "LC-ωPBE-D3(BJ)": -46.1, "ωB97M-V in C-PCM": -46.1}, "energy_without_thermal_terms_by_ωB97M-V_kJ_per_mol": -137.4, "centre": "Si2", "centre's_charge": 2.03, "centre's_neighbours": [{"atoms": "Si2–N5", "group": "NH₃(Si), which leaves", "length_ang": 4.375, "bond_order": 0, "charge": -0.81, "hydrogen_bonds_accepted": 0}, {"atoms": "Si2–O1", "group": "OH", "length_ang": 1.64, "bond_order": 0.77, "charge": -0.96, "hydrogen_bonds_accepted": 0}, {"atoms": "Si2–F3", "group": "F", "length_ang": 1.643, "bond_order": 0.58, "charge": -0.61, "hydrogen_bonds_accepted": 0}, {"atoms": "Si2–F4", "group": "F", "length_ang": 1.725, "bond_order": 0.48, "charge": -0.62, "hydrogen_bonds_accepted": 1}, {"atoms": "Si2–F7", "group": "F", "length_ang": 1.642, "bond_order": 0.58, "charge": -0.61, "hydrogen_bonds_accepted": 0}, {"atoms": "Si2–F9", "group": "F", "length_ang": 1.69, "bond_order": 0.52, "charge": -0.65, "hydrogen_bonds_accepted": 0}]}], "barrier": {"at_25_C_kJ_per_mol": {"ωB97M-V": 23.9, "PBE0-D3(BJ)": 31.5, "r²SCAN-D4": 17.7, "LC-ωPBE-D3(BJ)": 34.6, "ωB97M-V in C-PCM": 30.2}, "range_over_the_methods_kJ_per_mol": 16.9, "that_range_as_percent_of_ωB97M-V's_barrier": 71, "by_ωB97M-V_it_runs": "from the separate reactants to saddle 1", "its_parts_by_ωB97M-V_kJ_per_mol": {"energy_in_a_vacuum": -107.1, "the_continuum": 59.8, "zero_point_energy": 12.4, "thermal_enthalpy": -2.0, "minus_T_times_entropy": 60.8}, "the_same_rise_by_the_structures'_B3LYP-D4_kJ_per_mol": 32.8}, "rates": [{"celsius": 25, "barrier_by_ωB97M-V_kJ_per_mol": 23.9, "log10_of_the_rate_per_second_with_1_mol_per_L_of_etchant": {"ωB97M-V": 8.6, "PBE0-D3(BJ)": 7.3, "r²SCAN-D4": 9.7, "LC-ωPBE-D3(BJ)": 6.7, "ωB97M-V in C-PCM": 7.5}, "log10_of_the_dilute_rate_constant_from_the_separate_reactants_by_ωB97M-V_L_per_mol_s": 8.6}, {"celsius": 80, "barrier_by_ωB97M-V_kJ_per_mol": 35.1, "log10_of_the_rate_per_second_with_1_mol_per_L_of_etchant": {"ωB97M-V": 7.7, "PBE0-D3(BJ)": 6.5, "r²SCAN-D4": 8.6, "LC-ωPBE-D3(BJ)": 6.1, "ωB97M-V in C-PCM": 6.7}}], "ways_into_side_wells": [{"from": "the reactants' complex", "to": "an adduct", "point": "saddle 3", "what": "Between the two ends of its descents, Si2–O12 forms.", "unstable_mode_per_cm": "85i", "that_mode_mostly_changes": ["Si2–O12"], "free_energy_at_25_C_kJ_per_mol": {"ωB97M-V": 37.0, "PBE0-D3(BJ)": 43.9, "r²SCAN-D4": 34.6, "LC-ωPBE-D3(BJ)": 43.5, "ωB97M-V in C-PCM": 43.6}, "energy_without_thermal_terms_by_ωB97M-V_kJ_per_mol": -29.5, "centre": "Si2", "centre's_charge": 1.94, "centre's_neighbours": [{"atoms": "Si2–N5", "group": "NH(Si), which leaves", "length_ang": 1.703, "bond_order": 0.8, "charge": -1.2, "hydrogen_bonds_accepted": 0}, {"atoms": "Si2–O1", "group": "OH", "length_ang": 1.635, "bond_order": 0.78, "charge": -0.93, "hydrogen_bonds_accepted": 0, "angle_from_the_leaving_atom": 126}, {"atoms": "Si2–F3", "group": "F", "length_ang": 1.625, "bond_order": 0.6, "charge": -0.59, "hydrogen_bonds_accepted": 0, "angle_from_the_leaving_atom": 118}, {"atoms": "Si2–F4", "group": "F", "length_ang": 1.658, "bond_order": 0.54, "charge": -0.62, "hydrogen_bonds_accepted": 0, "angle_from_the_leaving_atom": 95}, {"atoms": "Si2–O12", "group": "OH₂", "length_ang": 2.19, "bond_order": 0.25, "charge": -0.7, "hydrogen_bonds_accepted": 1, "angle_from_the_leaving_atom": 84}]}, {"from": "an adduct", "to": "an adduct", "point": "saddle 4", "what": "Between the two ends of its descents, H18 moves from F7 to F8 and H24 moves from O12 to O11.", "unstable_mode_per_cm": "696i", "that_mode_mostly_changes": ["O12–H24", "O11–H24"], "free_energy_at_25_C_kJ_per_mol": {"ωB97M-V": 50.4, "PBE0-D3(BJ)": 51.7, "r²SCAN-D4": 39.1, "LC-ωPBE-D3(BJ)": 52.8, "ωB97M-V in C-PCM": 62.7}, "energy_without_thermal_terms_by_ωB97M-V_kJ_per_mol": -15.0, "centre": "Si2", "centre's_charge": 1.91, "centre's_neighbours": [{"atoms": "Si2–N5", "group": "NH(Si), which leaves", "length_ang": 1.716, "bond_order": 0.79, "charge": -1.19, "hydrogen_bonds_accepted": 0}, {"atoms": "Si2–O1", "group": "OH", "length_ang": 1.662, "bond_order": 0.72, "charge": -0.91, "hydrogen_bonds_accepted": 0, "angle_from_the_leaving_atom": 127}, {"atoms": "Si2–F3", "group": "F", "length_ang": 1.692, "bond_order": 0.5, "charge": -0.63, "hydrogen_bonds_accepted": 0, "angle_from_the_leaving_atom": 92}, {"atoms": "Si2–F4", "group": "F", "length_ang": 1.656, "bond_order": 0.56, "charge": -0.59, "hydrogen_bonds_accepted": 1, "angle_from_the_leaving_atom": 119}, {"atoms": "Si2–O12", "group": "OH₂", "length_ang": 1.89, "bond_order": 0.42, "charge": -0.74, "hydrogen_bonds_accepted": 1, "angle_from_the_leaving_atom": 90}], "other_changing_bonds": [{"atoms": "F7–H18", "length_ang": 1.136, "bond_order": 0.42}, {"atoms": "F8–H18", "length_ang": 1.153, "bond_order": 0.4}, {"atoms": "O11–H24", "length_ang": 1.22, "bond_order": 0.41}, {"atoms": "O12–H24", "length_ang": 1.208, "bond_order": 0.43}]}, {"from": "an adduct", "to": "an adduct", "point": "saddle 5", "what": "Between the two ends of its descents, H14 moves from O11 to N5 and H20 moves from F8 to F7.", "unstable_mode_per_cm": "672i", "that_mode_mostly_changes": ["N5–H14", "O11–H14"], "free_energy_at_25_C_kJ_per_mol": {"ωB97M-V": 43.4, "PBE0-D3(BJ)": 41.8, "r²SCAN-D4": 33.7, "LC-ωPBE-D3(BJ)": 40.5, "ωB97M-V in C-PCM": 57.0}, "energy_without_thermal_terms_by_ωB97M-V_kJ_per_mol": -17.1, "centre": "Si2", "centre's_charge": 1.93, "centre's_neighbours": [{"atoms": "Si2–N5", "group": "NH(Si), which leaves", "length_ang": 1.791, "bond_order": 0.62, "charge": -1.1, "hydrogen_bonds_accepted": 1}, {"atoms": "Si2–O1", "group": "OH", "length_ang": 1.664, "bond_order": 0.73, "charge": -0.91, "hydrogen_bonds_accepted": 0, "angle_from_the_leaving_atom": 119}, {"atoms": "Si2–F3", "group": "F", "length_ang": 1.706, "bond_order": 0.48, "charge": -0.62, "hydrogen_bonds_accepted": 1, "angle_from_the_leaving_atom": 91}, {"atoms": "Si2–F4", "group": "F", "length_ang": 1.724, "bond_order": 0.48, "charge": -0.64, "hydrogen_bonds_accepted": 0, "angle_from_the_leaving_atom": 89}, {"atoms": "Si2–O12", "group": "OH", "length_ang": 1.689, "bond_order": 0.66, "charge": -0.83, "hydrogen_bonds_accepted": 1, "angle_from_the_leaving_atom": 119}], "other_changing_bonds": [{"atoms": "N5–H14", "length_ang": 1.388, "bond_order": 0.34}, {"atoms": "F7–H20", "length_ang": 1.268, "bond_order": 0.3}, {"atoms": "F8–H20", "length_ang": 1.047, "bond_order": 0.51}, {"atoms": "O11–H14", "length_ang": 1.151, "bond_order": 0.49}]}, {"from": "intermediate 2", "to": "an adduct", "point": "saddle 6", "what": "Between the two ends of its descents, Si2–O12 forms.", "unstable_mode_per_cm": "95i", "that_mode_mostly_changes": ["Si2–O12"], "free_energy_at_25_C_kJ_per_mol": {"ωB97M-V": 2.5, "PBE0-D3(BJ)": 18.3, "r²SCAN-D4": 2.1, "LC-ωPBE-D3(BJ)": 14.8, "ωB97M-V in C-PCM": 9.9}, "energy_without_thermal_terms_by_ωB97M-V_kJ_per_mol": -77.8, "centre": "Si2", "centre's_charge": 1.97, "centre's_neighbours": [{"atoms": "Si2–N5", "group": "NH₂(Si), which leaves", "length_ang": 1.949, "bond_order": 0.45, "charge": -0.95, "hydrogen_bonds_accepted": 0}, {"atoms": "Si2–O1", "group": "OH", "length_ang": 1.659, "bond_order": 0.71, "charge": -0.93, "hydrogen_bonds_accepted": 0, "angle_from_the_leaving_atom": 85}, {"atoms": "Si2–F3", "group": "F", "length_ang": 1.642, "bond_order": 0.57, "charge": -0.61, "hydrogen_bonds_accepted": 0, "angle_from_the_leaving_atom": 92}, {"atoms": "Si2–F4", "group": "F", "length_ang": 1.671, "bond_order": 0.56, "charge": -0.62, "hydrogen_bonds_accepted": 0, "angle_from_the_leaving_atom": 171}, {"atoms": "Si2–F8", "group": "F", "length_ang": 1.656, "bond_order": 0.56, "charge": -0.61, "hydrogen_bonds_accepted": 0, "angle_from_the_leaving_atom": 85}, {"atoms": "Si2–O12", "group": "OH₂", "length_ang": 2.675, "bond_order": 0.11, "charge": -0.79, "hydrogen_bonds_accepted": 0, "angle_from_the_leaving_atom": 89}]}], "net_reaction": {"about": "That bond's reaction with the neutral reagent, between separate molecules in the continuum with no explicit water, each at 1 mol/L but for water, which is pure. Against eight measured equilibria, ωB97M-V's net reactions are 28 kJ/mol (109%) too favourable for the four in which HF replaces a borate's OH, and 6 (47%) off on average for the rest. Against the NBS tables (Wagman et al., J. Phys. Chem. Ref. Data 11, Suppl. 2, 1982), ωB97M-V in SMD hydrates a lone HF 14 kJ/mol (43%) too weakly, and a water 4 kJ/mol (16%) too strongly, which by itself makes the side with HF too high.", "smiles": "F + O[Si](F)(F)N[SiH3] >> N[SiH3] + O[Si](F)(F)F", "free_energy_at_25_C_kJ_per_mol": {"ωB97M-V": -52.2, "PBE0-D3(BJ)": -49.2, "r²SCAN-D4": -58.7, "LC-ωPBE-D3(BJ)": -46.4, "CCSD(T)": -54.6, "ωB97M-V in C-PCM": -54.2}, "energy_without_thermal_terms_by_ωB97M-V_kJ_per_mol": -46.9}, "other_saddles_or_held_points": {"about": "These are the structures' own B3LYP-D4 energies, with no thermal terms, above the reactants' complex. None is on the paths above.", "list": [{"between": ["an adduct", "an adduct"], "is_a_saddle": true, "energy_kJ_per_mol": -42.6, "changing_bonds_ang": ["O–H 1.26", "F–H 1.27", "O–H 1.16", "O–H 1.10"]}, {"between": ["the products' complex", "an adduct"], "is_a_saddle": true, "energy_kJ_per_mol": -17.1, "changing_bonds_ang": ["Si–N 3.16"]}, {"between": ["the products' complex", "an adduct"], "is_a_saddle": true, "energy_kJ_per_mol": -16.8, "changing_bonds_ang": ["O–H 1.34", "Si–N 3.21", "F–H 1.04"]}, {"between": ["the products' complex", "an adduct"], "is_a_saddle": true, "energy_kJ_per_mol": 3.0, "changing_bonds_ang": ["Si–N 3.13"]}, {"between": ["intermediate 2", "an adduct"], "is_a_saddle": true, "energy_kJ_per_mol": 4.6, "changing_bonds_ang": ["Si–F 2.62", "F–H 1.10", "F–H 1.19"]}, {"between": ["the products' complex", "an adduct"], "is_a_saddle": true, "energy_kJ_per_mol": 4.7, "changing_bonds_ang": ["Si–N 2.94"]}, {"between": ["an adduct", "an adduct"], "is_a_saddle": true, "energy_kJ_per_mol": 21.1, "changing_bonds_ang": ["Si–F 2.48", "F–H 1.04", "O–H 1.36"]}, {"between": ["an adduct", "an adduct"], "is_a_saddle": true, "energy_kJ_per_mol": 30.9, "changing_bonds_ang": ["Si–F 2.44", "F–H 1.20", "F–H 1.09"]}]}, "starts_in_the_search": 9295, "series": ["Si–NHSiH₃, with OH or F on the centre, in which what changes is the number of F groups on the centre", "Si(OH)F₂–NHSiH₃ with each etchant"], "structures_ang": {"the separate cluster": ["O -0.870 -0.679 1.599", "Si -1.295 -0.298 0.088", "F -2.300 0.957 0.136", "F -2.203 -1.433 -0.591", "N 0.084 -0.042 -0.831", "Si 1.683 0.453 -0.330", "H -1.481 -0.571 2.345", "H -0.021 -0.196 -1.838", "H 2.556 -0.709 -0.029", "H 2.287 1.232 -1.436", "H 1.558 1.286 0.887"], "the reactants' complex": ["O 0.328 0.192 1.742", "Si 1.690 -0.451 1.176", "F 1.877 -1.827 1.991", "F 2.981 0.387 1.650", "N 1.732 -0.658 -0.488", "Si 3.067 -0.960 -1.559", "F -3.335 1.637 0.351", "F -0.138 2.061 -1.972", "F -0.663 -0.181 -1.972", "O -1.794 -1.616 1.836", "O -2.747 -0.522 -0.442", "O -0.707 2.311 0.682", "H -0.074 1.031 1.321", "H 0.816 -0.573 -0.960", "H 2.814 -2.167 -2.383", "H 3.295 0.184 -2.478", "H 4.275 -1.169 -0.726", "H -0.384 1.023 -1.999", "H -1.951 -0.422 -1.035", "H -1.063 -0.970 1.952", "H -2.392 -1.461 2.583", "H -3.088 0.664 -0.022", "H -2.426 -1.000 0.370", "H -1.678 2.160 0.645", "H -0.437 2.326 -0.263"], "saddle 1": ["O 0.377 0.301 1.421", "Si 1.612 0.263 0.363", "F 2.774 -0.385 1.326", "F 2.280 1.715 0.138", "N 1.690 -0.863 -0.901", "Si 2.661 -2.300 -1.006", "F -3.627 1.050 0.214", "F -0.416 3.449 -0.733", "F 0.098 1.197 -1.094", "O -1.195 -1.972 0.952", "O -2.079 -0.295 -1.006", "O -1.493 2.204 1.541", "H -0.329 1.009 1.395", "H 1.071 -0.688 -1.690", "H 2.398 -3.234 0.117", "H 2.306 -2.965 -2.283", "H 4.115 -1.998 -1.007", "H -0.170 2.472 -0.917", "H -1.267 0.270 -1.102", "H -0.644 -1.239 1.304", "H -1.868 -2.134 1.631", "H -2.965 0.450 -0.342", "H -1.811 -1.001 -0.360", "H -2.322 1.840 1.163", "H -1.196 2.854 0.876"], "intermediate 1": ["O 1.929 -0.010 -1.538", "Si 1.958 1.048 -0.212", "F 3.137 2.193 -0.253", "F 0.939 2.110 -1.110", "N 0.833 0.971 1.085", "Si 0.971 0.067 2.551", "F -2.833 0.942 0.637", "F -2.396 -1.183 1.349", "F 3.031 -0.005 0.621", "O -1.021 -2.499 -0.435", "O -1.638 1.365 -1.680", "O -0.449 -0.807 -2.246", "H 2.488 -0.793 -1.414", "H -0.032 1.497 0.971", "H 1.046 -1.402 2.334", "H 2.153 0.455 3.364", "H -0.244 0.351 3.357", "H -2.614 -0.110 0.999", "H -0.804 1.830 -1.457", "H -1.561 -2.030 0.259", "H -1.576 -3.228 -0.753", "H -2.101 1.239 -0.812", "H -1.018 0.041 -2.048", "H -0.704 -1.516 -1.534", "H 0.506 -0.528 -2.035"], "saddle 2": ["O -0.260 1.128 1.394", "Si 1.057 1.290 0.400", "F 0.175 2.129 -0.789", "F 2.048 2.586 0.565", "N 1.468 0.021 -0.811", "Si 3.075 -0.748 -0.791", "F 2.015 0.439 1.528", "F -2.211 -1.383 -1.888", "F -3.677 0.149 -1.027", "O -0.885 -1.443 2.051", "O -0.164 -1.874 -0.470", "O -2.720 1.985 0.672", "H -1.123 1.495 1.067", "H 0.604 -0.961 -0.630", "H 4.140 0.234 -0.493", "H 3.283 -1.302 -2.150", "H 3.082 -1.845 0.198", "H 1.223 0.335 -1.756", "H -2.974 -0.583 -1.438", "H -0.279 -1.806 2.715", "H -0.648 -0.485 1.973", "H -0.984 -1.689 -1.031", "H -0.456 -1.837 0.489", "H -2.711 2.831 0.199", "H -3.080 1.334 0.023"], "intermediate 2": ["O 1.101 -1.527 1.923", "Si 1.794 -0.051 1.907", "F 1.077 1.236 2.622", "F 2.681 -0.353 3.294", "N 0.849 0.512 0.276", "Si 1.461 1.976 -0.584", "F 3.177 0.231 1.068", "F -1.900 0.987 0.664", "F -2.800 -1.041 1.269", "O -0.717 -2.482 0.220", "O -0.133 -1.112 -2.112", "O -2.060 0.821 -1.996", "H 0.441 -1.830 1.240", "H -0.156 0.656 0.509", "H 0.332 2.568 -1.332", "H 1.971 2.928 0.421", "H 2.525 1.537 -1.507", "H -0.558 -2.075 -0.664", "H -0.855 -0.436 -2.179", "H 0.840 -0.259 -0.408", "H -1.532 -2.051 0.555", "H -0.129 -1.580 -2.961", "H -2.394 -0.086 1.007", "H -2.947 0.500 -2.219", "H -2.066 0.933 -1.013"], "held point 1": ["O 1.659 -1.750 1.539", "Si 1.952 -0.490 2.439", "F 0.687 0.402 2.807", "F 2.554 -0.945 3.849", "N 0.722 0.931 -0.414", "Si 1.715 2.311 -0.653", "F 3.068 0.484 1.856", "F -2.178 1.155 0.462", "F -2.366 -0.830 1.580", "O -0.496 -2.317 0.388", "O -0.575 -1.502 -2.214", "O -2.348 0.581 -2.135", "H 0.765 -1.953 1.037", "H -0.233 1.054 -0.070", "H 1.293 3.235 -1.750", "H 1.729 3.114 0.597", "H 3.090 1.858 -0.980", "H -0.517 -2.035 -0.563", "H -1.251 -0.779 -2.246", "H 0.749 0.176 -1.096", "H -1.216 -1.805 0.831", "H -0.911 -2.194 -2.802", "H -2.282 0.148 1.047", "H -3.263 0.330 -2.332", "H -2.347 0.821 -1.176"], "the products' complex": ["O -0.223 1.123 -2.253", "Si 0.934 -0.007 -2.529", "F 2.483 0.200 -2.022", "F 0.624 -0.822 -1.040", "N -1.379 -1.113 1.016", "Si -1.717 -2.417 -0.212", "F 0.602 -1.415 -3.304", "F -1.640 1.214 -0.085", "F 1.335 0.702 -4.010", "O -0.131 2.935 1.119", "O 1.635 1.512 2.625", "O 1.431 -1.019 1.575", "H -0.744 1.081 -1.405", "H -1.986 -1.179 1.842", "H -0.544 -3.305 -0.269", "H -2.900 -3.138 0.305", "H -2.024 -1.762 -1.493", "H -0.721 2.283 0.643", "H -0.390 -1.135 1.358", "H 1.025 2.062 2.067", "H 0.310 3.435 0.416", "H -1.515 -0.133 0.590", "H 2.511 1.912 2.512", "H 1.554 -0.110 1.945", "H 1.471 -0.904 0.608"], "saddle 3": ["O 1.533 -0.330 -1.901", "Si 1.546 -0.289 -0.267", "F 1.689 -1.766 0.395", "F 3.143 0.130 -0.110", "N 0.952 0.975 0.708", "Si 1.890 2.206 1.497", "F -0.502 -1.747 -2.879", "F -2.128 -0.268 -3.573", "F -0.277 -0.520 3.830", "O -1.247 -1.922 2.062", "O -2.171 1.043 -1.183", "O -0.553 -0.903 -0.365", "H 0.799 -0.801 -2.361", "H -0.045 1.016 0.905", "H 2.664 3.028 0.533", "H 2.846 1.653 2.490", "H 0.925 3.083 2.205", "H -1.380 -0.967 -3.278", "H -0.674 -1.074 3.103", "H -2.215 -1.937 2.120", "H -1.039 -1.575 1.157", "H -1.703 1.890 -1.248", "H -2.232 0.711 -2.107", "H -1.161 -0.136 -0.592", "H -0.660 -1.500 -1.144"], "saddle 4": ["O 1.949 1.007 0.082", "Si 1.070 -0.326 -0.378", "F 2.484 -1.243 -0.527", "F 0.573 -1.274 0.885", "N 0.575 -0.725 -1.972", "Si 1.425 -1.725 -3.103", "F -3.377 0.288 1.876", "F -2.795 -0.572 -0.162", "F -0.819 2.669 -1.604", "O 0.542 -0.157 3.496", "O -1.048 1.466 2.096", "O -0.517 0.671 -0.131", "H 1.456 1.820 0.258", "H -0.296 -0.325 -2.315", "H 1.608 -3.118 -2.622", "H 2.765 -1.192 -3.460", "H 0.601 -1.767 -4.339", "H -3.120 -0.157 0.863", "H -0.702 1.880 -1.030", "H 0.742 -0.710 2.718", "H 1.395 0.224 3.759", "H -1.966 1.084 2.172", "H -0.473 0.940 2.724", "H -0.718 1.104 0.979", "H -1.352 0.136 -0.265"], "saddle 5": ["O 1.615 -0.254 2.183", "Si 0.187 0.310 1.539", "F -0.288 -1.298 1.221", "F 0.616 1.947 1.866", "N 0.118 0.699 -0.207", "Si -0.230 2.351 -0.757", "F 1.703 -1.709 -2.895", "F -0.554 -2.208 -3.009", "F -3.067 -1.077 2.877", "O -2.096 -2.214 -0.708", "O 2.311 0.044 -1.300", "O -1.207 0.486 2.475", "H 2.202 0.442 2.510", "H 1.340 0.342 -0.759", "H 0.990 3.179 -0.654", "H -1.343 2.966 0.000", "H -0.622 2.232 -2.182", "H -0.473 0.024 -0.705", "H -1.533 -2.211 -1.508", "H 0.467 -1.982 -2.954", "H 2.077 -0.718 -1.971", "H -1.499 -1.933 0.010", "H 2.940 -0.316 -0.651", "H -1.342 1.360 2.872", "H -2.311 -0.464 2.706"], "saddle 6": ["O 0.603 -0.219 1.095", "Si 1.461 1.098 0.565", "F 1.934 1.922 1.905", "F 2.884 0.248 0.352", "N -0.262 2.007 0.512", "Si -1.426 1.648 1.846", "F -1.644 1.028 -1.737", "F 1.916 2.170 -0.611", "F -2.496 -1.048 -1.249", "O -0.295 -2.606 -1.352", "O 1.396 -2.831 0.809", "O 0.869 -0.023 -1.790", "H -2.112 -0.056 -1.474", "H -0.097 3.017 0.437", "H -0.699 1.523 3.121", "H -2.345 2.810 1.909", "H -2.183 0.433 1.499", "H -0.736 1.745 -0.378", "H -1.159 -2.133 -1.301", "H -0.381 -3.241 -2.079", "H 1.030 -1.105 1.056", "H 0.815 -2.870 0.014", "H 2.295 -2.954 0.469", "H 0.003 0.400 -1.967", "H 0.630 -0.962 -1.652"]}, "run_times": ["search by a learned potential (OrbMol-v2) plus a model of solvation (25 atoms): 538 s on 32 vCPUs (AMD EPYC).", "convergence of saddles, with the descents to their ends, by B3LYP-D4 in C-PCM water, in PySCF, 15 runs (25 atoms): 221 to 885 s each on 8 vCPUs (AMD EPYC, Intel Xeon).", "relaxation of the lowest candidates by B3LYP-D4 in C-PCM water, in PySCF, 7 runs (25 atoms): 102 to 723 s each on 8 vCPUs (AMD EPYC, Intel Xeon).", "vibrations by B3LYP-D4 in C-PCM water, in PySCF, 11 runs (25 atoms): 565 to 1,046 s each on 16 vCPUs (AMD EPYC, Intel Xeon).", "def2-TZVPD single points in PySCF, in four functionals in SMD water, and in ωB97M-V also in C-PCM and a vacuum, 22 runs (2 to 25 atoms): 11 to 1,129 s each on 4 vCPUs (AMD EPYC, Intel Xeon).", "search by a learned potential (OrbMol-v2) plus a model of solvation, 3 runs (11 to 14 atoms): 67 to 416 s each on 16 vCPUs (AMD EPYC, Intel Xeon).", "relaxation of the lowest candidates by B3LYP-D4 in C-PCM water, in PySCF, 9 runs (2 to 14 atoms): 12 to 152 s each on 4 vCPUs (AMD EPYC).", "vibrations by B3LYP-D4 in C-PCM water, in PySCF, 6 runs (2 to 14 atoms): 7 to 282 s each on 4 vCPUs (AMD EPYC).", "search by a learned potential (OrbMol-v2) plus a model of solvation, 3 runs (2 to 7 atoms): 11 to 93 s each on 4 vCPUs (AMD EPYC)."]}